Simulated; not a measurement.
{"formula": "La3Y13O24", "space_group": "C2", "property": "spin–orbit splittings at the band edges", "method": {"name": "r²SCAN with spin–orbit coupling", "program": "dft", "known_error": "In our tests on 11 semiconductors with no atom heavier than tellurium, r²SCAN's split-off energies were typically 5% under the measured ones (in Carrier and Wei, arXiv:cond-mat/0403409), while its gaps are usually too narrow, and its spin splittings have had only one test against measurement (Sakano et al., arXiv:1205.3005)."}, "notes": ["The bands, and so the gap, were made self-consistent with spin–orbit coupling, with no atom moved.", "Coordinates of k are in the reciprocal axes of the conventional cell.", "The remaining notes are on the crystal's structure and ground state.", "The gap in r²SCAN is typically 20 to 30% too narrow, by our tests."], "structure": {"cell": {"a": 15.157, "b": 10.759, "c": 10.746, "beta": 134.78}, "sites": [["La", "2a", 0, 0, 0], ["La", "4c", 0.2199, 0.5264, 0.9707], ["Y", "2a", 0, 0.4899, 0], ["Y", "2b", 0, 0.0599, 0.5], ["Y", "2b", 0, 0.5624, 0.5], ["Y", "4c", 0.0048, 0.7742, 0.2538], ["Y", "4c", 0.0065, 0.2806, 0.2618], ["Y", "4c", 0.2191, 0.0282, 0.4716], ["Y", "4c", 0.2476, 0.7792, 0.7123], ["Y", "4c", 0.2492, 0.2751, 0.7792], ["O", "4c", 0.0971, 0.406, 0.7005], ["O", "4c", 0.0968, 0.6467, 0.9926], ["O", "4c", 0.098, 0.9076, 0.4873], ["O", "4c", 0.1056, 0.153, 0.2232], ["O", "4c", 0.1229, 0.1422, 0.771], ["O", "4c", 0.1275, 0.9043, 0.9759], ["O", "4c", 0.1298, 0.636, 0.478], ["O", "4c", 0.131, 0.4204, 0.2822], ["O", "4c", 0.1329, 0.3649, 0.0162], ["O", "4c", 0.134, 0.6855, 0.7497], ["O", "4c", 0.1421, 0.1761, 0.5242], ["O", "4c", 0.1487, 0.8749, 0.2736]], "relaxed_in": "r²SCAN", "starting_structure": "a guess, made by putting other elements into another crystal's structure, and relaxing or resizing it with learned potentials"}, "values": {"r²SCAN_gap_without_the_coupling_eV": 4.19, "r²SCAN_gap_with_the_coupling_eV": 4.17, "valence_top_at": "near k = (0.75, 0, 0)", "conduction_bottom_at": "Γ", "valence_spin_splitting_meV": 10, "conduction_spin_splitting_meV": 0, "conduction_spin_splitting_coefficient_α_eV_Å": "under 0.05"}, "ground_state": {"method": "r²SCAN", "program": "dft", "energy_above_hull_meV_per_atom": 17, "magnetic_order": "none"}, "notes_on_the_results": {"notes": ["Without the coupling, neither edge is a threefold level that lies clear of the other bands, so no split-off energy is given.", "Spins at the valence edge: the band's two branches lie 10 meV apart. The edge lies 0.146 Å⁻¹ from the zone-boundary point k = (0, 1, 0), where time reversal makes them meet, and 9.0 meV higher than the band there. Near that point they part by 2αk, with α of 0.13 eV Å roughly along [1 0 −3] and next to nothing across it. But the edge lies in a direction in which they part far less, so it has been moved by something else, and no linear coefficient describes it.", "Spins at the conduction edge: the band's two branches lie within 1 meV of each other. Near Γ they have no splitting that is linear in k, or one with a coefficient under 0.05 eV Å. The fit gives about 0.009, which is too small to be resolved here."]}, "run_times": {"this_property": ["r²SCAN+SOC single point with band energies (40 atoms, 24 k-points, with a search for the band edges over many further k-points): 3.6 min on 16 vCPUs (AMD EPYC)."]}}